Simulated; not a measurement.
{"formula": "C32H28N2O6S2", "space_group": "P-1", "property": "refractive index and optical absorption", "method": {"name": "r²SCAN+rVV10 by independent particles, moved to HSE06's gap, without excitons, local fields, phonons or spin–orbit coupling", "program": "dft", "known_error": "In our tests on three crystals of molecules or rare-gas atoms the refractive index was 6 to 9% too high, partly because their relaxed cells are denser than the measured ones."}, "notes": ["Local fields, which are strong in a molecule or a molecular ion, would lower the index most along its bonds, and can halve the birefringence, though they hardly changed a carbonate's.", "The onsets rest on HSE06's gap, which is too narrow in such crystals, and leave out excitons, which lower a real edge and so take back much of that error, or reverse it. In our two tests, that gap lay 0.3 and 0.4 eV above the measured edge of absorption.", "Coordinates of k are in the reciprocal axes of the conventional cell.", "The remaining notes are on the crystal's structure and ground state.", "In a crystal of molecules, the gap in r²SCAN+rVV10 was typically 35 to 45% narrower than by G₀W₀ in our tests."], "values": {"refractive_index_at_long_wavelengths": 1.85, "electronic_permittivity": 3.42, "refractive_index_at_589_nm": 1.94, "refractive_index_at_589_nm_by_polarisation": {"at 35° from a": 1.59, "at 36° from b": 1.95, "at 39° from c": 2.23}, "birefringence_at_long_wavelengths": 0.486, "birefringence_at_589_nm": 0.639, "abbe_number": 9.4, "onset_of_direct_absorption_at_1_per_μm_eV": 3.12, "onset_above_band_gap_eV": 0.01, "onset_of_direct_absorption_at_10_per_μm_eV": 3.12, "direct_absorption_at_589_nm_per_μm": 0, "efficiency_of_an_ideal_solar_cell_0.5_μm_thick_by_direct_absorption_percent": 3.1}, "structure": {"cell": {"a": 7.994, "b": 8.868, "c": 10.65, "alpha": 109.6, "beta": 100.31, "gamma": 103.8}, "sites": [["C", "2i", 0.0284, 0.4179, 0.2454], ["C", "2i", 0.0366, 0.4926, 0.9366], ["C", "2i", 0.0938, 0.5385, 0.1968], ["C", "2i", 0.1191, 0.3501, 0.9048], ["C", "2i", 0.1255, 0.4473, 0.3797], ["C", "2i", 0.1779, 0.6637, 0.9607], ["C", "2i", 0.1861, 0.1105, 0.6482], ["C", "2i", 0.2162, 0.8608, 0.8408], ["C", "2i", 0.2668, 0.5977, 0.4352], ["C", "2i", 0.3137, 0.2381, 0.7862], ["C", "2i", 0.3207, 0.1895, 0.1806], ["C", "2i", 0.3206, 0.1085, 0.272], ["C", "2i", 0.4073, 0.67, 0.5666], ["C", "2i", 0.4083, 0.5905, 0.6605], ["C", "2i", 0.4574, 0.3393, 0.2145], ["C", "2i", 0.4547, 0.1778, 0.3966], ["H", "2i", 0.0562, 0.052, 0.6594], ["H", "2i", 0.0969, 0.3629, 0.4322], ["H", "2i", 0.1273, 0.938, 0.8481], ["H", "2i", 0.1652, 0.1699, 0.5745], ["H", "2i", 0.2146, 0.1373, 0.0841], ["H", "2i", 0.2165, -0.0101, 0.2446], ["H", "2i", 0.2428, 0.0108, 0.6041], ["H", "2i", 0.2523, 0.8368, 0.7436], ["H", "2i", 0.3025, 0.4742, 0.6363], ["H", "2i", 0.338, 0.9274, 0.9273], ["H", "2i", 0.3364, 0.1839, 0.863], ["H", "2i", 0.4431, 0.2982, 0.7763], ["H", "2i", 0.4601, 0.402, 0.1429], ["H", "2i", 0.452, 0.1128, 0.4667], ["O", "2i", 0.0664, 0.2241, 0.9265], ["O", "2i", 0.2457, 0.3776, 0.842], ["O", "2i", 0.3088, 0.7442, 0.0606], ["N", "2i", 0.1295, 0.7032, 0.8489], ["S", "2i", 0.2734, 0.6986, 0.3206]], "relaxed_in": "r²SCAN+rVV10", "starting_structure": "a measured one from the Crystallography Open Database"}, "ground_state": {"method": "r²SCAN+rVV10", "program": "dft", "energy_above_hull_meV_per_atom": 206, "magnetic_order": "none"}, "notes_on_the_results": {"notes": ["Every transition is moved up by 0.67 eV, which makes the least direct gap 3.12 eV, as in HSE06. That is also its band gap, to within 0.02 eV.", "The transition across r²SCAN+rVV10's least direct gap, at a point near k = (−0.42, 0.37, 0.46), is weak: its Kane energy 2|p|²/m is 0.86 eV, as a mean over polarisations. The first transition at that point whose mean Kane energy is 1 eV or more lies 1.26 eV higher. But absorption is strong just above that gap, so the transition across the least direct gap doesn't describe the edge.", "Some polarisation reaches 1 per μm at 3.12 eV, and at 3.40 eV all of them do, a spread of 0.28 eV. The first polarisation lies at 35° from c and the last at 41° from b, 88° apart.", "Up to 10 eV, the mean ε₂, smoothed by 0.1 eV, has 6 peaks, of which the lowest in energy and the most prominent are 2.7 at 3.2 eV, 3.7 at 4.3 eV, 2.3 at 6.3 eV and 2.5 at 7.4 eV.", "Sunlight (AM1.5G) offers 1.3 mA/cm² above the band gap of 3.10 eV, of which a film 500 nm thick on a mirror, with no reflection at its front, absorbs 1.2. With only the radiative loss of a perfect absorber with that gap, a film's efficiency would be 3.1%.", "The remaining notes are on the crystal's structure and ground state.", "Its volume ends 7% smaller than in the measured structure from which it began. The calculation leaves out thermal and zero-point expansion."]}, "run_times": {"this_property": ["HSE06 single point with band energies (70 atoms, 18 k-points, bands at 7 k-points): 50 s on 32 vCPUs (Intel Xeon).", "r²SCAN+rVV10 single point with independent-particle optics (70 atoms, 36 k-points, 271 bands, k·p interpolation between the k-points): 57 s on 16 vCPUs (Intel Xeon).", "r²SCAN+rVV10 single point with independent-particle optics (70 atoms, 36 k-points, 1 k-point for the optics, 90 empty bands): 53 s on 16 vCPUs (Intel Xeon).", "Together these used 56 vCPU-minutes."]}}